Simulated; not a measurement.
{"formula": "Dy2HfS5", "space_group": "Pnma", "property": "band gap under pressure", "method": {"name": "r²SCAN, from cells of slightly less and more volume with the shape and atoms relaxed, at 0 K", "program": "our DFT code", "known_error": "In our tests of r²SCAN on nine mostly stiff crystals without moments, the gap's dE/d ln V was on average 1.0 eV from the measured one and its dE/dP 7 meV per GPa, though a soft crystal's error per GPa can be many times that; none of those tests used our PAW files with 4f in the core."}, "notes": ["With 4f held in the core, the band edges are those of the other electrons, and the real crystal may have a 4f level between them.", "The slopes leave out spin–orbit coupling, which can change them.", "The remaining notes are on the crystal's structure and ground state.", "Dy is calculated as trivalent, with its 4f electrons held in the core, so their moment and levels are left out. Its PAW file is pslibrary's, regenerated with an added f projector that was set by agreement with VASP.", "The gap in r²SCAN is typically 20 to 30% too narrow, by our tests.", "The ground state's values with spin–orbit coupling are our DFT code's without it, plus the changes that VASP finds in r²SCAN, since our DFT code can't add it with our PAW files that hold 4f electrons in the core."], "values": {"gap_slope_with_pressure_meV_per_GPa": -18.1, "gap_slope_with_log_volume_eV": 1.69, "least_direct_gap_slope_with_log_volume_eV": 1.69, "hydrostatic_bulk_modulus_GPa": 93.1}, "structure": {"cell": {"a": 11.524, "b": 7.719, "c": 7.243}, "sites": [["Dy", "8d", 0.1787, 0.0026, 0.0218], ["Hf", "4c", 0.4946, 0.25, 0.0751], ["S", "4c", 0.2073, 0.25, 0.3105], ["S", "4c", 0.3188, 0.25, 0.8324], ["S", "4c", 0.4966, 0.25, 0.4473], ["S", "8d", 0.0936, 0.0358, 0.6605]], "relaxed_in": "r²SCAN", "starting_structure": "a calculated one from the Materials Project"}, "ground_state": {"method": "r²SCAN", "program": "our DFT code", "energy_above_hull_meV_per_atom": 5, "band_gap_eV": 1.52, "band_gap_with_spin_orbit_eV": 1.47, "magnetic_order_without_4f_moments": "none"}, "notes_on_the_results": {"notes": ["With 2% less and more volume (steps of 0.02 in ln V), and the shape and atoms relaxed, the pressure changes by +1.94 and −1.79 GPa, which is a bulk modulus of 93.1 GPa. Each 1% of volume changes a by 0.40%, b by 0.24% and c by 0.36%.", "The r²SCAN gap changes by −34 meV when squeezed and by +34 meV when stretched, so dE/d ln V is 1.69 eV and dE/dP is −18.1 meV per GPa.", "The gap stays direct, so the least direct gap has nearly the same slope."]}, "run_times": {"this_property": ["Our DFT code, r²SCAN relaxation in a fixed cell, 6 runs (32 atoms, 72 k-points): from 18 s (2 steps) to 1.8 min (4 steps) on 16 vCPUs, summing to 5.3 min.", "Our DFT code, r²SCAN single point with band energies, 3 runs (32 atoms, 18 k-points, bands at 33 k-points): 12 to 13 s each on 16 vCPUs (AMD EPYC), summing to 37 s.", "Together these used 94 vCPU-minutes."]}}